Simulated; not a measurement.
{"formula": "Li3PuSe3", "space_group": "R-3", "property": "electric field gradients and quadrupole couplings", "method": {"name": "r²SCAN", "program": "dft", "known_error": "In our tests on 74 crystals, none a known magnet or with a U, 83 quadrupole couplings lay typically 10% from the measured ones, but small ones can be far off, and in four salts with nearly degenerate d orbitals Fe's Mössbauer splittings were mostly 1.6 to 3 times too large."}, "notes": ["The gradients are for atoms at rest. Vzz is the tensor's principal value of largest size. A coupling is the size of eQVzz/h, for the isotope's tabulated quadrupole moment Q (Stone, IAEA, INDC(NDS)-0833, 2021).", "Spin–orbit coupling is left out, which can move the gradients at and beside Pu. In our tests it moved some heavy elements' by next to nothing, and Bi's in Bi₂Se₃ by over half.", "The remaining notes are on the crystal's structure and ground state.", "A partly filled 5f shell has several states in r²SCAN, and a calculation can end in one that is up to 0.1 eV per atom above the lowest, with another gap and another ranking of the magnetic orders.", "r²SCAN puts the filled 5f levels of plutonium too high and the empty ones too low, so the real gap may be much wider than r²SCAN's.", "With spin–orbit coupling a gap in r²SCAN is usually too narrow, so it needn't be nearer the real one than the gap without.", "r²SCAN can choose the wrong magnetic order, or give one to a crystal that really has none."], "caution": "The crystal's structure or ground state is in some doubt; see the notes after the results.", "values": {"sites": {"Li": {"Vzz_1e21_V_per_m2": -0.032, "asymmetry": 0.29, "isotope": "7Li", "quadrupole_coupling_size_MHz": 0.031, "highest_NQR_line_MHz": 0.016}, "Pu": {"Vzz_1e21_V_per_m2": null}, "Se": {"Vzz_1e21_V_per_m2": 3.64, "asymmetry": 0.5}}}, "structure": {"cell": {"a": 7.39, "c": 20.487}, "sites": [["Li", "18f", 0.0086, 0.309, 0.1219], ["Pu", "6c", 0, 0, 0.3338], ["Se", "18f", 0.0037, 0.3609, 0.9157]], "relaxed_in": "r²SCAN", "starting_structure": "a calculated one from the Alexandria database"}, "ground_state": {"method": "r²SCAN", "program": "dft", "energy_above_hull_meV_per_atom": 16, "magnetic_order": "antiferromagnetic"}, "notes_on_the_results": {"notes": ["In 10²¹ V/m², Vzz comes out as +3.81 (asymmetry 0.75) at Pu. That isn't given as a value, since the f shell may be partly filled, and this calculation can't be relied on for which of its orbitals are filled.", "The gradients are those of the magnetic state, whose order, uneven filling of the orbitals or slight distortion can give a site a gradient or an asymmetry that the structure's symmetry forbids. Where it makes a site's atoms differ, the largest is given. Vzz runs from −0.032 to −0.028 at Li and from +2.58 to +3.64 at Se. An NQR line leaves out the hyperfine field of that order, which would split it.", "The remaining notes are on the crystal's structure and ground state.", "The ground state's moments on plutonium are the spins alone, without the orbital moments that spin–orbit coupling brings. The real moments on plutonium, and their order, may be quite different, or they may vanish.", "In its magnetic order, a distortion strains the crystal by up to 0.4%, which is averaged out in the structure that is given.", "The ground state's band edges weren't searched for again with spin–orbit coupling, so its gap with that may be too wide."]}, "run_times": {"this_property": ["r²SCAN single point with electric field gradients (28 atoms, 64 k-points, spin-polarised): 4.0 min on 16 vCPUs (Intel Xeon)."]}}